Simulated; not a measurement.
{"material": "amorphous TeO₂", "defect": "Zr in place of Te", "method": "These results are calculated by density functional theory, in the hybrid HSE06 unless a key names another functional. The film is modelled by 6 periodic cells, with no surface, which were chosen from 8 for a low energy and a wide gap. First the learned potential PET-MAD-S 1.6 quenched them from the melt at about 50 K/ps, with springs to keep hot anions from pairing. r²SCAN then aged each by keeping whichever of over 100 local disturbances lowered it, and r²SCAN+rVV10 relaxed it to zero stress. Plain r²SCAN then relaxed its atoms once more. Each site is a random Te atom of a cell. The film only relaxes about the defect, and isn't melted or annealed with it, so an impurity that was there during growth may be bonded otherwise. Our plane-wave PAW DFT code relaxed each charge at fixed volume and spin, first in r²SCAN (500 eV) from distorted starts and from the neighbouring charges' structures, and then in HSE06 (450 eV) from the best of those, at Γ. Spin–orbit coupling and zero-point motion are left out. Charged cells have Kumagai and Oba's correction, and vertical levels that of Gake et al., both in our own code, with the film's dielectric constants from perturbation theory in r²SCAN, at Γ in one to three of its cells.", "known_error": "In our tests, mostly on vacancies, H and main-group guests in oxides and nitrides, a site's thermodynamic level in HSE06 moved by 0.05 eV in VASP at the same structures (root mean square), by 0.2 in a cell four times as large, and by 0.2 with 60% more starts, which moved a mean of six sites by 0.1. Most hardly moved, and a few by 1 eV or more. Those starts moved HSE06's vertical levels by 0.4 eV, and formation energies in both HSE06 and r²SCAN by 0.2, apart from two sites in Si₃N₄. Where we compared them, HSE06's gaps of such cells lay from about 1.5 eV under measured ones (SiO₂ and AlN) to about 1 over (Nb₂O₅), so whether a level near an edge is in a real film's gap isn't settled.", "check_against_measurements": "In HSE06, eleven vertical levels in amorphous oxides were 0.9 eV from measured absorption, photoemission and detrapping energies (root mean square), which misses our bar of 0.6, though an absorption also has the attraction that these leave out. The error in a change was 1.2 eV, against 2.1 for predicting none. HSE06's thermodynamic levels in two silicate glasses failed against redox potentials in melts: under 80% of pairs were in order, and changes were worse than predicting none. A melt compensates each charge and these cells don't, and the errors follow the defect's charge, by about 1 eV for each unit.", "definitions": "A level is the Fermi level at which two relaxed charges are equal in energy, whatever barrier lies between them. A vertical level keeps the atoms of its first charge, and has no attraction between electron and hole. Each method's edges are its own highest filled and lowest empty levels of the same cell with nothing added. They can be tail states, and they and the film's own traps can lie on the miscoordinated atoms that a fast quench leaves. U is the level at which a charge gains an electron less that at which it loses one. It is given only at sites where every carrier is on or beside the defect, and the spin on the Zr changes in both steps with no bond between anions made or broken, so its mean needn't be the difference of the mean levels. A carrier counts as spread if under about half of it lies in a sphere of 15 atoms' volume. So small a cell can't hold a shallow, hydrogen-like state. A state with no unpaired electron is spin-restricted. Each method has its own state of each charge, which is the lowest that it found, except that one with a spread carrier has to be 0.7 eV lower to count, and one with a carrier trapped elsewhere 0.5 eV. Charges that weren't tried can be lower, as the film itself can trap further carriers. A bond is any contact within 0.45 Å of the covalent radii's sum that no third atom bridges at over 80°. Formation energies have the Fermi level at the method's own valence edge, and exchange atoms with ω-Zr and trigonal Te. They leave out what the glass itself gained, where undoing the defect shows a gain. If the Zr held all the change, its formal valence would be the charge plus 4. An atom's spin or share is that in its Voronoi cell.", "charges_tried": ["+1", "0", "−1"], "site": "1 of 6", "place_angstrom": [7.79, 9.93, 5.64], "bonds_of_the_Te_that_was_there_in_r2scan": "O at 1.90, O at 1.94, O at 2.02, O at 2.27 Å", "the_host_cells_atoms_by_number_of_bonds_in_r2scan": {"O": {"1": 5, "2": 60, "3": 3}, "Te": {"3": 7, "4": 22, "5": 5}}, "structure_before_relaxing_made_from_the_r2scan_host": {"lattice_angstrom": [[11.894, 0.206, -0.217], [0.2, 11.79, -0.19], [-0.205, -0.193, 11.288]], "positions_angstrom": {"O1": [2.21, 4.46, 8.85], "O2": [6.53, 3.97, 1.9], "O3": [2.12, 2.69, 11.15], "O4": [11.1, 4.99, 8.81], "O5": [1.44, 1.17, 5.72], "O6": [6.13, 6.05, 4.78], "O7": [7.76, 10.68, 8.8], "O8": [3.47, 2.15, 4.01], "O9": [0.58, 11.64, 7.72], "O10": [4.04, 11.65, 2.13], "O11": [8.65, 6.11, 3.17], "O12": [6.96, 3.27, 10.67], "O13": [4.02, 6.39, 2.99], "O14": [11.91, 0.46, 3.12], "O15": [9.44, 11.64, 6.74], "O16": [11.29, 5.14, 3.7], "O17": [0.77, 2.65, 7.85], "O18": [10.37, 1.85, 8.34], "O19": [0.16, 1.11, 0.31], "O20": [1.53, 3.84, 5.08], "O21": [10.09, 8.66, 6.51], "O22": [5.46, 8.02, -0.39], "O23": [8.98, 9.39, 4.26], "O24": [7.73, 1.47, 8.66], "O25": [0.63, 7.56, 5.93], "O26": [10.71, 2.7, 3.74], "O27": [9.39, 2.39, 10.83], "O28": [6.33, 3.64, 8.11], "O29": [0.35, 8.3, 0.06], "O30": [11.64, 10.17, 4.73], "O31": [12.02, 7.44, 8.4], "O32": [8.0, 5.2, 6.69], "O33": [4.45, 2.4, 1.49], "O34": [3.13, 10.97, 8.52], "O35": [6.31, 9.31, 4.56], "O36": [0.74, 5.66, 11.02], "O37": [1.7, 5.24, 2.71], "O38": [11.4, 3.94, 1.26], "O39": [2.45, 9.65, 5.96], "O40": [6.12, 10.71, 0.48], "O41": [1.03, 10.29, 10.0], "O42": [5.08, 10.09, 6.92], "O43": [4.25, 8.02, 4.93], "O44": [8.81, 5.07, 0.49], "O45": [7.54, 7.85, 6.52], "O46": [4.6, 9.09, 2.47], "O47": [10.01, 6.34, 5.62], "O48": [10.79, 3.91, 6.27], "O49": [5.95, 3.59, 5.44], "O50": [4.11, 0.69, 6.38], "O51": [7.52, 6.53, 9.45], "O52": [8.77, 10.65, 0.3], "O53": [3.41, 1.8, 8.74], "O54": [6.19, 1.81, 3.61], "O55": [4.81, 6.1, 9.04], "O56": [1.64, 10.48, 1.33], "O57": [2.61, 7.63, 10.27], "O58": [3.59, 5.32, 0.14], "O59": [3.02, 0.16, 11.17], "O60": [1.59, 7.94, 3.24], "O61": [7.55, 11.6, 4.53], "O62": [8.55, 2.24, 5.02], "O63": [9.66, 8.86, 9.7], "O64": [9.25, 0.77, 2.26], "O65": [7.17, 1.32, 0.73], "O66": [2.77, 7.43, 7.61], "O67": [7.71, 7.5, 0.85], "O68": [11.44, 9.77, 2.12], "Te69": [6.1, 5.13, 6.54], "Te70": [9.26, 6.58, 1.53], "Te71": [10.16, 0.87, 3.9], "Te72": [7.91, 9.32, 10.11], "Te73": [1.35, 8.66, 7.29], "Te74": [10.76, 8.46, 4.71], "Te75": [4.12, 7.83, 9.1], "Te76": [2.84, 1.34, 1.45], "Te77": [12.37, 4.76, 7.45], "Te78": [7.64, 11.56, 1.57], "Te79": [4.21, 9.98, 5.25], "Te80": [1.49, 0.18, 9.62], "Te81": [2.44, 6.72, 0.54], "Te82": [5.63, 7.49, 3.6], "Te83": [6.3, 6.21, 10.78], "Te84": [2.8, 2.44, 5.76], "Te85": [0.64, 3.61, 3.24], "Te86": [5.13, 3.34, 3.06], "Te87": [1.01, 10.26, 3.34], "Te88": [6.88, 1.57, 5.43], "Te89": [11.19, 6.9, 9.94], "Te90": [11.53, 1.53, 6.77], "Te91": [3.37, 3.54, 10.01], "Te92": [9.76, 4.54, 4.77], "Te93": [4.47, 0.24, 8.17], "Te94": [7.96, 3.34, 9.02], "Te95": [9.04, 7.0, 7.18], "Te96": [11.92, 10.37, 0.14], "Te97": [2.41, 6.52, 4.06], "Te98": [9.42, 11.98, 8.54], "Te99": [8.15, 3.11, 1.05], "Te100": [4.36, 10.14, 0.96], "Te101": [11.28, 2.83, 10.88], "Zr102": [7.79, 9.93, 5.64]}}, "gap_in_hse06_ev": 4.0, "gap_in_r2scan_ev": 3.18, "levels": [{"charges": "+1/0", "above_valence_edge_in_hse06_ev": 0.64, "below_conduction_edge_in_hse06_ev": 3.36, "above_valence_edge_in_r2scan_ev": 0.26, "notes_on_hse06": ["Here a carrier lies mainly on the film's atoms beyond the defect's first neighbours at charge +1, in a trap that the film has anyway or that the defect made."]}, {"charges": "0/−1", "above_valence_edge_in_hse06_ev": 3.11, "below_conduction_edge_in_hse06_ev": 0.89, "above_valence_edge_in_r2scan_ev": 2.57, "notes_on_hse06": ["Here a carrier lies mainly on the film's atoms beyond the defect's first neighbours at charge −1, in a trap that the film has anyway or that the defect made."]}], "states_in_hse06": [{"charge": "+1", "unpaired_electrons": 1, "carriers": "some trapped elsewhere in the film", "lowest_of_the_charges_tried_at_fermi_levels": "below 0.64 eV", "formation_energy_in_r2scan_ev": -8.1, "correction_included_in_hse06_ev": 0.12, "bonds_of_the_added_Zr": "O at 1.96, O at 2.05, O at 2.10, O at 2.11, O at 2.11, O at 2.34 Å", "atoms_with_most_spin": [{"atom": "Te80", "spin": 0.24, "from_the_added_atom_angstrom": 7.1, "bonds": "O at 1.89, O at 1.98, O at 2.03, O at 2.06, O at 2.21, O at 2.26 Å"}, {"atom": "O53", "spin": 0.21, "from_the_added_atom_angstrom": 6.6, "bonds": "Te at 2.02, Te at 2.21, Te at 2.45 Å"}, {"atom": "O19", "spin": 0.2, "from_the_added_atom_angstrom": 7.3, "bonds": "Te at 1.91, Te at 2.26 Å"}, {"atom": "O9", "spin": 0.14, "from_the_added_atom_angstrom": 5.3, "bonds": "Te at 1.90, Te at 2.03 Å"}], "other_minima": [{"uncorrected_energy_over_this_in_hse06_ev": 0.53, "unpaired_electrons": 1}], "unpaired_electrons_tried_in_either_method": [1], "starts": {"HSE06": 3, "r²SCAN": 9}, "largest_force_ev_per_angstrom": 0.017, "relaxed_positions_of_atoms_that_moved_over_0.15_angstrom": {"O3": [1.96, 2.72, 11.17], "O5": [1.42, 1.25, 5.85], "O6": [6.27, 6.24, 4.92], "O7": [7.63, 10.6, 9.03], "O9": [0.54, 11.79, 7.87], "O11": [8.67, 5.64, 3.05], "O15": [8.93, 11.28, 6.78], "O17": [0.56, 2.72, 8.02], "O18": [10.02, 1.71, 8.05], "O19": [0.23, 1.04, -0.15], "O21": [9.98, 8.72, 6.28], "O23": [9.12, 9.39, 4.0], "O24": [7.56, 1.33, 8.68], "O27": [9.39, 2.23, 10.76], "O32": [7.88, 5.35, 6.86], "O35": [6.25, 9.13, 4.65], "O38": [11.4, 3.62, 1.25], "O40": [6.24, 10.63, 0.66], "O44": [8.93, 4.98, 0.32], "O45": [7.56, 8.13, 6.76], "O47": [9.76, 6.4, 5.46], "O49": [6.07, 3.68, 5.3], "O51": [7.57, 6.77, 9.48], "O52": [8.87, 10.63, 0.43], "O53": [3.08, 1.54, 8.76], "O61": [7.21, 11.48, 4.7], "O62": [8.55, 2.02, 4.89], "O67": [7.68, 7.29, 0.95], "Te70": [9.26, 6.39, 1.49], "Te72": [7.96, 9.25, 10.3], "Te74": [10.8, 8.48, 4.55], "Te78": [7.77, 11.56, 1.67], "Te91": [3.21, 3.59, 10.09], "Te94": [7.89, 3.19, 8.94], "Te98": [9.21, 11.84, 8.51], "Zr102": [8.02, 9.81, 5.57]}}, {"charge": "0", "unpaired_electrons": 0, "lowest_of_the_charges_tried_at_fermi_levels": "above 0.64 eV and below 3.11 eV", "formation_energy_in_r2scan_ev": -7.83, "bonds_of_the_added_Zr": "O at 1.96, O at 2.05, O at 2.10, O at 2.10, O at 2.11, O at 2.35 Å", "unpaired_electrons_tried_in_either_method": [0], "starts": {"HSE06": 1, "r²SCAN": 9}, "largest_force_ev_per_angstrom": 0.032, "relaxed_positions_of_atoms_that_moved_over_0.15_angstrom": {"O5": [1.51, 1.17, 5.91], "O6": [6.28, 6.26, 4.92], "O7": [7.65, 10.63, 9.03], "O9": [0.41, 11.66, 7.78], "O11": [8.69, 5.62, 3.03], "O15": [8.92, 11.29, 6.76], "O17": [0.57, 2.65, 7.99], "O18": [10.01, 1.71, 7.99], "O21": [9.98, 8.74, 6.28], "O23": [9.12, 9.41, 4.01], "O24": [7.57, 1.34, 8.68], "O32": [7.9, 5.36, 6.86], "O35": [6.26, 9.14, 4.64], "O40": [6.23, 10.63, 0.69], "O44": [8.84, 4.97, 0.3], "O45": [7.57, 8.15, 6.79], "O47": [9.72, 6.45, 5.43], "O48": [10.76, 4.1, 6.32], "O49": [6.08, 3.69, 5.31], "O51": [7.59, 6.76, 9.47], "O52": [8.85, 10.61, 0.43], "O55": [4.89, 6.24, 8.97], "O61": [7.21, 11.49, 4.71], "O62": [8.56, 2.03, 4.84], "O67": [7.7, 7.3, 0.93], "Te70": [9.26, 6.36, 1.46], "Te72": [7.95, 9.26, 10.28], "Te74": [10.8, 8.5, 4.55], "Te94": [7.9, 3.21, 8.96], "Te98": [9.23, 11.86, 8.49], "Zr102": [8.01, 9.82, 5.58]}}, {"charge": "−1", "unpaired_electrons": 1, "carriers": "some trapped elsewhere in the film", "lowest_of_the_charges_tried_at_fermi_levels": "above 3.11 eV", "formation_energy_in_r2scan_ev": -5.26, "correction_included_in_hse06_ev": 0.03, "bonds_of_the_added_Zr": "O at 1.97, O at 2.05, O at 2.10, O at 2.10, O at 2.11, O at 2.34 Å", "atoms_with_most_spin": [{"atom": "Te70", "spin": 0.57, "from_the_added_atom_angstrom": 5.3, "bonds": "O at 1.93, O at 1.99, O at 1.99 Å"}], "unpaired_electrons_tried_in_either_method": [1], "starts": {"HSE06": 2, "r²SCAN": 10}, "largest_force_ev_per_angstrom": 0.027, "relaxed_positions_of_atoms_that_moved_over_0.15_angstrom": {"O5": [1.53, 1.16, 5.99], "O6": [6.28, 6.25, 4.93], "O7": [7.68, 10.63, 8.97], "O9": [0.34, 11.69, 7.8], "O11": [8.82, 5.09, 2.97], "O13": [4.02, 6.28, 3.11], "O15": [8.91, 11.33, 6.73], "O17": [0.56, 2.67, 8.02], "O18": [9.95, 1.76, 7.93], "O21": [9.94, 8.73, 6.26], "O23": [9.13, 9.52, 4.02], "O24": [7.56, 1.35, 8.71], "O26": [10.79, 2.68, 3.86], "O28": [6.29, 3.55, 7.99], "O32": [7.81, 5.36, 6.91], "O35": [6.27, 9.1, 4.61], "O40": [6.24, 10.63, 0.68], "O44": [8.58, 5.12, 0.43], "O45": [7.55, 8.15, 6.81], "O47": [9.52, 6.46, 5.29], "O48": [10.78, 4.25, 6.4], "O49": [6.09, 3.68, 5.26], "O51": [7.68, 6.75, 9.48], "O55": [4.91, 6.17, 8.87], "O61": [7.09, 11.46, 4.75], "O62": [8.53, 1.95, 4.75], "O64": [9.4, 0.81, 2.2], "Te70": [9.26, 6.48, 1.7], "Te72": [7.99, 9.29, 10.26], "Te74": [10.77, 8.54, 4.52], "Te78": [7.77, 11.62, 1.63], "Te83": [6.48, 6.27, 10.77], "Te94": [7.87, 3.23, 8.95], "Te98": [9.23, 11.89, 8.46], "Zr102": [7.98, 9.82, 5.59]}}]}